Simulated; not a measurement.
{"formula": "KThPt2Sb2", "space_group": "P-3m1", "property": "Mössbauer parameters", "of": {"nucleus": "121Sb"}, "method": {"name": "r²SCAN+rVV10", "program": "dft", "known_error": "In our tests its isomer shifts missed 16 measured ones by 0.5 mm/s on average, and its quadrupole couplings missed 83 measured ones of various elements, three of them Sb's, by 10% in the median."}, "notes": ["The parameters are for atoms at rest. Velocities are for the γ ray of 37.13 keV. The coupling is eQVzz, for the ground level's tabulated quadrupole moment Q of −543 mb (Stone, IAEA, INDC(NDS)-0833, 2021).", "The isomer shift is against InSb, from the density at the nucleus by a straight line that is fitted to the measured shifts of 16 sites. In our tests that line put InSb itself at +0.47 mm/s, and not at zero. How well it ranks similar crystals hasn't been tested.", "Spin–orbit coupling is left out, which can move the gradients at and beside Th, Pt and Sb. In our tests it moved some heavy elements' by next to nothing, and Bi's in Bi₂Se₃ by over half."], "structure": {"cell": {"a": 4.432, "c": 9.661}, "sites": [["K", "1a", 0, 0, 0], ["Th", "1b", 0, 0, 0.5], ["Pt", "2d", "1/3", "2/3", 0.3205], ["Sb", "2d", "1/3", "2/3", 0.7452]], "relaxed_in": "r²SCAN+rVV10", "starting_structure": "a calculated one from the Alexandria database"}, "values": {"sites": {"Sb": {"isomer_shift_mm_per_s": 1.14, "quadrupole_coupling_mm_per_s": 6.5, "Vzz_1e21_V_per_m2": -14.8, "asymmetry": 0, "Vzz_axis": "along c"}}}, "ground_state": {"method": "r²SCAN+rVV10", "program": "dft", "energy_above_hull_meV_per_atom": 5, "magnetic_order": "none"}, "notes_on_the_results": {"notes": ["By Löwdin's projections, Sb's valence shell holds 1.64 s and 3.78 p electrons, of which the p orbital along the axis of Vzz holds 1.43 electrons, and the two across it 1.18 each on average. These counts move charge from anions to cations, so they compare only between sites with like neighbours, and to about 0.03 electron. In our tests such counts followed large changes of a gradient, but not always those of about 10%. In a few test crystals an s electron was worth about −19 mm/s of shift, and a p electron +1."]}, "run_times": {"this_property": ["r²SCAN+rVV10 single point with electric field gradients, 2 runs (6 atoms): 11 s (1,372 k-points) and 19 s (3,087 k-points) on 16 vCPUs (Intel Xeon).", "r²SCAN+rVV10 single point (6 atoms, 605 k-points): 31 s on 4 vCPUs (Intel Xeon).", "Together these used 10 vCPU-minutes."]}}